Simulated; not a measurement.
{"formula": "ZnWO4", "space_group": "P2_1/c", "property": "surface energy and band edges", "of": {"face": "(0 0 1)", "termination": "O, with O at 0.34 Å and ZnW at 0.94 Å beneath it as cut"}, "method": {"name": "r²SCAN on a slab, with HSE06 for the band edges that are marked so", "program": "dft", "known_error": "In our tests on ten faces, ionisation energies were on average 0.4 eV off in HSE06 and 0.8 in r²SCAN, and up to 1.1 and 1.7 too low (MgO), and seven faces' affinities 0.3 and 0.4 eV off on average, and up to 0.9 and 1.2; the surface energy is untested."}, "notes": ["The cut breaks 7.7 W–O (1.93 Å) and 7.7 Zn–O (2.17 Å) bonds per nm², for the two new faces together.", "The slab is bare and stoichiometric. A learned potential (PET-OMat) chose its cut and starting positions, from which r²SCAN relaxed it, with its middle held. A reconstruction may have been missed.", "The values leave out spin–orbit coupling."], "caution": "Some of these results are doubtful; see the notes after them.", "structure": {"cell": {"a": 5.543, "b": 4.673, "c": 5.565, "beta": 112.39}, "sites": [["Zn", "2a", 0, 0, 0], ["W", "2d", 0.5, 0, 0.5], ["O", "4e", 0.1815, 0.1894, 0.3835], ["O", "4e", 0.3667, 0.7208, 0.6833]], "relaxed_in": "r²SCAN", "starting_structure": "a calculated one from the Alexandria database", "slab": {"atoms": 36, "thickness_A": 15.4, "surface_cell": {"a": 4.67, "b": 5.54, "gamma": 90.0}}}, "values": {"surface_energy_J_per_m2": 0.85, "ionisation_energy_eV": 7.42, "electron_affinity_eV": 6.33, "ionisation_energy_hse06_eV": 8.22, "electron_affinity_hse06_eV": 6.19, "gap_at_face_eV": 1.09, "tensile_surface_stress_averaged_over_directions_N_per_m": 1.3, "outer_atoms_move_out_from_slab_middle_A": {"O": 0.02}}, "ground_state": {"method": "r²SCAN", "program": "dft", "energy_above_hull_meV_per_atom": 105, "magnetic_order": "none"}, "notes_on_the_results": {"notes": ["The surface energy isn't converged with thickness: a thinner slab gives 0.73 J/m².", "The remaining notes are on the crystal's structure and ground state.", "The crystal lies 105 meV per atom above another structure of this formula, a measured one (COD 1520641) in space group P2/c.", "At its size, the gap in r²SCAN is typically 20 to 40% too narrow, by our tests, and can be under half the real one."]}, "run_times": {"this_property": ["The learned potential PET-OMat, first guess at the structure, which DFT may not use (12 atoms): 10 s on 4 vCPUs (Intel Xeon).", "The learned potential PET-OMat, screening and relaxations of candidate slabs, 3 runs (at most 128 atoms): from 89 s (1 face) to 10 min (12 faces) on 16 vCPUs, summing to 14 min.", "r²SCAN relaxation in a fixed cell, 5 runs (cell with vacuum): from 12 s (24 atoms, 12 k-points, 8 steps) to 35 s (48 atoms, 9 k-points, 9 steps) on 16 vCPUs, summing to 2.1 min.", "r²SCAN single point, 3 runs (cell with vacuum): from 10 s (48 atoms, 12 k-points) to 14 s (72 atoms, 12 k-points) on 16 vCPUs (AMD EPYC), summing to 34 s.", "r²SCAN single point, 7 runs: from 6 s (12 atoms, 100 k-points) to 35 s (36 atoms, 16 k-points, cell with vacuum) on 4 vCPUs, summing to 2.0 min.", "r²SCAN single point with band energies, 2 runs (cell with vacuum): 25 s (36 atoms, 20 k-points, bands at 28 k-points) and 43 s (72 atoms, 12 k-points, bands at 20 k-points) on 16 vCPUs (AMD EPYC).", "r²SCAN single point with band energies, 2 runs (12 atoms, bands at 1 k-point): 7 s (75 k-points) and 16 s (126 k-points) on 4 vCPUs.", "HSE06 single point with band energies (12 atoms, 126 k-points, bands at 3 k-points): 16 s on 16 vCPUs (AMD EPYC).", "HSE06 single point, 2 runs (cell with vacuum): 20 s (24 atoms, 9 k-points) and 43 s (48 atoms, 4 k-points) on 16 vCPUs.", "Together these used 5.3 vCPU-hours.", "These runs were for 3 cuts of its faces together."]}}